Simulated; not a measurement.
{"material": "amorphous SiO₂/largely crystalline HfO₂ with an oxide layer of 75% Sr and 25% Y", "family": "dipole layers between amorphous silica and largely crystalline hafnia", "design": {"dopant": "Y", "codopant": "Sr", "share": 75}, "added_cations_1e14_per_cm2": {"Sr": 5.44, "Y": 1.81}, "method": "Learned potentials made this structure. NEP89 quenched the two films, and PET-MAD relaxed them, and then, with every mass set to 25 u, melted the middle of the stack at 5000 K, held it at 3200 K for 4.5 ps, cooled it to 1400 K in 9 ps and then to 100 K, and relaxed it. r²SCAN at 500 eV (PAW, Γ point, dipole correction) then relaxed it for up to 12 steps, towards 0.12 eV/Å. Atoms tagged 0 stayed where the potentials put them, and those tagged 2 moved as one body. The undoped stacks' and crystalline oxides' values were calculated beforehand in the DFT code, with the same PAW files. A threshold shift is the vacuum step of a blank, which is the same stack with a layer of HfO₂, less this stack's.", "check_against_measurements": "This method missed its check: for six elements, differences between mean shifts were 0.32 V off, where 0.25 was allowed and predicting no change gives 0.44. That supports a large change's direction, and not its size. The other quantities are unchecked. Measured with Sr alone, in other stacks: the most negative of five caps of unknown dose (Kirsch et al., Applied Physics Letters, 2008), whose shifts were 0.25 to 0.6 V in size (Sivasubramani et al., VLSI Symposium 2007). Measured with Y alone, in other stacks: −0.14 V for 0.1 nm of its oxide, and −0.22 V for 0.7 nm (Zheng et al., IEEE Transactions on Electron Devices, 2022).", "limits": "There is no silicon channel, gate metal or fixed charge, and the layer was put at the interface by hand. The potentials have no explicit long-range electrostatics. PET-MAD's energies favour large dipoles more than r²SCAN's do, so it probably exaggerates differences between layers. The slab's free faces can set its gap. The melt's height is fixed by an assumed volume for each oxide, which the added thickness mostly repeats.", "note": "This is one small glass. Its step scatters from glass to glass by 0.6 to 1.2 V, depending on the layer, so only the mean of many is a prediction. A state's shares are as the DFT code divides it among the atoms, and another division would give other shares.", "zero_of_the_shifts": "The blank only adds HfO₂ to HfO₂, which should shift nothing, yet its vacuum step lies 0.26 ± 0.05 V from that of the stack with no layer, for an unknown cause. So the zero of these shifts is unsure by about that much, and those from the blank were mostly more negative than the measured ones.", "threshold_shift_of_all_cells_V": {"mean": -1.021, "standard_error": 0.069, "cells": 126, "mean_from_the_stack_with_no_layer": -0.76}, "r2SCAN": {"vacuum_step_hafnia_less_silica_eV": 0.267, "slab_gap_eV": 3.768, "highest_filled_state_shares": {"O": 0.95, "Si": 0.0, "Hf": 0.05, "Y": 0.0, "Sr": 0.0}, "lowest_empty_state_shares": {"O": 0.69, "Si": 0.19, "Hf": 0.03, "Y": 0.01, "Sr": 0.08}, "threshold_shift_V": -1.907, "largest_force_left_eV_per_angstrom": 0.059, "dopants": {"Sr": {"effective_coordination_number": 5.91, "oxygen_bond_angstrom": 2.576, "share_of_its_oxygens_on_Si": 0.48, "share_of_its_oxygens_on_Hf": 0.62}, "Y": {"effective_coordination_number": 5.69, "oxygen_bond_angstrom": 2.281, "share_of_its_oxygens_on_Si": 0.5, "share_of_its_oxygens_on_Hf": 0.58}}, "Si_O_Si_bridges": 43, "oxygens_on_one_Si": 10, "O_O_bonds": 0}, "HSE06_on_that_structure": {"vacuum_step_hafnia_less_silica_eV": 0.204, "slab_gap_eV": 4.739}, "structure_from_the_learned_potentials": {"cell_angstrom": [10.5, 10.5, 29.0], "elements": "O O Si O Si O Si O O O O Si O Si O O Si O O O O O O Si O O O O Si O O O Si Si Si O O Si O O Si O Si O O Si Si O O Si O Si Si O Si Si O O O O O O O O O O O Si O O Si Si O O Hf Hf O O O Hf Hf O O O O Hf Hf O Hf O Hf Hf O O O O O O O Hf Hf O O O O O O O O O Hf Hf O O O Hf Hf O O Hf O Hf O O O O Hf O Hf Hf O Hf Hf O O O O O Hf O Hf O O O Y Sr O O O O O Sr Y O Sr Sr O O Sr O Sr", "tags": "00001100111011010101000000110000100001011011001110101111010001100100101011122122111212212221211121221111211112211212122221222111222112221212122111111111111111111", "positions_angstrom": [[2.664, 7.051, 7.634], [5.564, 3.476, 8.105], [6.219, 0.589, 7.135], [2.446, 10.055, 9.045], [2.92, 2.696, 16.254], [8.464, 0.979, 10.96], [6.163, 3.412, 6.604], [1.375, 8.033, 5.601], [6.675, 10.323, 12.722], [6.818, 6.782, 10.266], [0.294, 7.897, 12.191], [8.824, 4.387, 7.422], [5.554, 6.075, 12.405], [5.11, 2.366, 11.496], [7.292, 1.156, 8.247], [0.806, 5.51, 11.367], [5.41, 6.345, 6.111], [4.166, 6.902, 10.058], [6.736, 7.254, 5.802], [0.16, 9.788, 10.405], [0.376, 8.959, 7.852], [8.032, 5.595, 8.102], [9.531, 3.603, 8.663], [0.558, 3.048, 8.685], [3.46, 4.846, 8.683], [6.916, 9.828, 6.4], [4.411, 3.287, 16.05], [6.465, 2.303, 10.554], [0.179, 8.973, 6.254], [4.008, 6.889, 5.417], [3.392, 2.081, 8.705], [5.607, 4.732, 5.787], [0.948, 3.886, 11.646], [7.649, 8.38, 6.592], [3.836, 6.4, 8.56], [9.908, 4.815, 6.282], [5.872, 1.86, 6.138], [0.164, 9.56, 12.042], [5.21, 6.528, 7.709], [1.404, 7.643, 9.853], [8.186, 0.509, 12.53], [7.77, 8.082, 8.203], [5.417, 6.977, 11.096], [9.384, 6.84, 10.071], [9.162, 8.438, 5.955], [3.307, 0.58, 8.083], [8.014, 6.823, 9.175], [1.168, 0.07, 12.722], [10.164, 3.425, 12.511], [0.934, 4.253, 6.176], [9.164, 9.742, 12.71], [4.21, 3.451, 8.969], [7.242, 1.048, 9.868], [5.197, 8.506, 11.714], [1.121, 9.148, 9.261], [5.588, 10.04, 11.512], [0.987, 2.714, 5.555], [4.287, 3.433, 10.606], [1.383, 4.032, 7.706], [1.86, 5.415, 5.543], [4.829, 0.07, 7.831], [1.083, 3.11, 10.206], [5.457, 2.892, 12.952], [2.594, 0.757, 6.628], [7.766, 3.491, 6.623], [4.541, 0.794, 11.604], [0.278, 0.039, 5.747], [2.464, 6.873, 6.014], [6.392, 10.175, 10.121], [0.528, 1.597, 7.936], [0.326, 6.953, 10.845], [1.073, 1.298, 6.406], [4.755, 8.805, 17.784], [5.076, 1.526, 17.903], [5.946, 6.917, 17.994], [2.432, 8.777, 23.163], [0.961, 8.78, 21.769], [7.136, 0.356, 16.372], [8.932, 8.788, 21.562], [2.434, 1.775, 23.162], [9.013, 8.938, 19.426], [2.44, 10.498, 19.201], [7.29, 8.358, 18.379], [1.286, 0.028, 23.583], [10.259, 0.764, 15.232], [2.433, 5.273, 23.16], [10.349, 3.526, 22.047], [1.779, 5.154, 18.478], [7.686, 5.278, 23.147], [3.731, 7.026, 23.532], [5.096, 7.027, 22.057], [5.868, 3.562, 17.724], [3.73, 0.026, 23.537], [7.248, 2.88, 18.945], [2.243, 8.209, 17.284], [4.413, 3.508, 19.794], [8.932, 1.777, 21.565], [10.246, 3.31, 19.813], [0.964, 5.276, 21.764], [5.094, 0.027, 22.059], [3.433, 5.421, 19.519], [7.666, 0.125, 19.4], [9.624, 1.76, 17.625], [2.308, 7.222, 19.709], [3.678, 8.781, 21.576], [5.511, 6.957, 16.012], [10.097, 7.206, 19.89], [4.636, 5.272, 17.944], [4.584, 9.255, 14.729], [6.208, 8.778, 21.763], [5.097, 3.526, 22.056], [3.689, 1.579, 19.4], [10.119, 0.074, 19.93], [6.21, 1.775, 21.77], [8.195, 5.891, 14.423], [10.351, 7.027, 22.045], [3.458, 8.817, 19.416], [8.983, 7.03, 23.515], [6.54, 0.025, 23.581], [7.685, 8.778, 23.148], [8.936, 5.279, 21.562], [3.734, 7.944, 15.837], [1.286, 3.527, 23.583], [8.981, 0.03, 23.525], [3.682, 1.774, 21.576], [2.44, 2.378, 17.816], [8.649, 1.683, 15.828], [10.099, 8.659, 17.785], [7.688, 1.776, 23.152], [10.348, 0.03, 22.049], [3.73, 3.523, 23.532], [6.254, 10.287, 18.111], [8.852, 1.866, 19.509], [6.21, 5.278, 21.762], [6.541, 3.531, 23.578], [1.288, 7.024, 23.578], [4.893, 7.032, 19.836], [8.981, 3.529, 23.518], [0.758, 7.035, 18.254], [3.682, 5.273, 21.576], [8.386, 5.016, 16.139], [0.964, 1.778, 21.767], [6.542, 7.029, 23.576], [4.915, 10.44, 19.913], [1.052, 1.866, 13.931], [4.06, 4.758, 13.906], [7.11, 3.316, 16.074], [2.158, 3.648, 12.693], [7.2, 5.38, 17.738], [1.783, 3.698, 15.66], [2.76, 1.336, 15.364], [5.225, 1.078, 14.8], [0.457, 3.66, 17.708], [2.802, 6.658, 14.706], [7.793, 3.991, 12.793], [0.999, 10.491, 17.211], [9.617, 3.533, 15.562], [8.167, 1.648, 13.655], [6.61, 7.887, 14.043], [10.154, 5.749, 16.954], [0.693, 5.608, 14.428]]}, "structure_after_r2SCAN": {"cell_angstrom": [10.5, 10.5, 29.0], "elements": "O O Si O Si O Si O O O O Si O Si O O Si O O O O O O Si O O O O Si O O O Si Si Si O O Si O O Si O Si O O Si Si O O Si O Si Si O Si Si O O O O O O O O O O O Si O O Si Si O O Hf Hf O O O Hf Hf O O O O Hf Hf O Hf O Hf Hf O O O O O O O Hf Hf O O O O O O O O O Hf Hf O O O Hf Hf O O Hf O Hf O O O O Hf O Hf Hf O Hf Hf O O O O O Hf O Hf O O O Y Sr O O O O O Sr Y O Sr Sr O O Sr O Sr", "tags": "00001100111011010101000000110000100001011011001110101111010001100100101011122122111212212221211121221111211112211212122221222111222112221212122111111111111111111", "positions_angstrom": [[2.664, 7.051, 7.634], [5.564, 3.476, 8.105], [6.219, 0.589, 7.135], [2.446, 10.055, 9.045], [2.894, 2.61, 16.096], [8.498, 0.902, 10.862], [6.163, 3.412, 6.604], [1.375, 8.033, 5.601], [6.719, 10.286, 12.645], [6.809, 6.781, 10.244], [0.296, 7.838, 12.155], [8.824, 4.387, 7.422], [5.567, 6.076, 12.378], [5.121, 2.373, 11.496], [7.292, 1.156, 8.247], [0.838, 5.478, 11.246], [5.41, 6.345, 6.111], [4.156, 6.903, 10.049], [6.736, 7.254, 5.802], [0.158, 9.758, 10.393], [0.376, 8.959, 7.852], [8.032, 5.595, 8.102], [9.531, 3.603, 8.663], [0.558, 3.048, 8.685], [3.46, 4.846, 8.683], [6.916, 9.828, 6.4], [4.369, 3.226, 15.894], [6.492, 2.283, 10.573], [0.179, 8.973, 6.254], [4.008, 6.889, 5.417], [3.392, 2.081, 8.705], [5.607, 4.732, 5.787], [0.995, 3.876, 11.595], [7.649, 8.38, 6.592], [3.836, 6.4, 8.56], [9.908, 4.815, 6.282], [5.872, 1.86, 6.138], [0.208, 9.502, 12.028], [5.21, 6.528, 7.709], [1.422, 7.637, 9.819], [8.222, 0.472, 12.438], [7.77, 8.082, 8.203], [5.409, 6.981, 11.083], [9.39, 6.83, 10.04], [9.162, 8.438, 5.955], [3.307, 0.58, 8.083], [8.011, 6.824, 9.172], [1.269, -0.039, 12.675], [10.198, 3.432, 12.439], [0.934, 4.253, 6.176], [9.208, 9.724, 12.672], [4.21, 3.451, 8.969], [7.23, 1.022, 9.854], [5.177, 8.507, 11.675], [1.126, 9.144, 9.258], [5.569, 10.036, 11.496], [0.987, 2.714, 5.555], [4.319, 3.438, 10.59], [1.383, 4.032, 7.706], [1.86, 5.415, 5.543], [4.829, 0.07, 7.831], [1.119, 3.059, 10.177], [5.466, 2.922, 12.937], [2.594, 0.757, 6.628], [7.766, 3.491, 6.623], [4.545, 0.806, 11.614], [0.278, 0.039, 5.747], [2.464, 6.873, 6.014], [6.337, 10.18, 10.083], [0.528, 1.597, 7.936], [0.343, 6.928, 10.795], [1.073, 1.298, 6.406], [4.774, 8.722, 17.511], [5.071, 1.418, 17.619], [5.913, 6.842, 17.74], [2.425, 8.671, 22.888], [0.955, 8.674, 21.494], [7.163, 0.264, 16.137], [8.926, 8.682, 21.287], [2.427, 1.669, 22.887], [9.0, 8.829, 19.156], [2.442, 10.42, 19.008], [7.295, 8.263, 18.079], [1.28, -0.078, 23.308], [10.245, 0.711, 15.032], [2.426, 5.167, 22.885], [10.343, 3.42, 21.772], [1.8, 5.084, 18.182], [7.68, 5.173, 22.872], [3.724, 6.92, 23.258], [5.089, 6.922, 21.782], [5.839, 3.492, 17.532], [3.723, -0.08, 23.263], [7.245, 2.763, 18.69], [2.289, 8.215, 17.181], [4.46, 3.413, 19.494], [8.926, 1.672, 21.29], [10.229, 3.219, 19.565], [0.958, 5.17, 21.489], [5.087, -0.079, 21.784], [3.424, 5.336, 19.262], [7.661, 0.017, 19.155], [9.634, 1.684, 17.4], [2.294, 7.108, 19.506], [3.672, 8.675, 21.302], [5.434, 6.864, 15.741], [10.079, 7.1, 19.619], [4.611, 5.212, 17.678], [4.613, 9.246, 14.522], [6.201, 8.673, 21.488], [5.09, 3.42, 21.781], [3.706, 1.471, 19.154], [10.118, -0.037, 19.631], [6.204, 1.67, 21.495], [8.223, 5.87, 14.273], [10.345, 6.922, 21.77], [3.427, 8.715, 19.144], [8.976, 6.925, 23.24], [6.533, -0.081, 23.306], [7.678, 8.673, 22.873], [8.929, 5.174, 21.287], [3.718, 7.972, 15.636], [1.279, 3.422, 23.308], [8.975, -0.076, 23.25], [3.676, 1.668, 21.301], [2.412, 2.303, 17.648], [8.641, 1.636, 15.638], [10.09, 8.552, 17.511], [7.681, 1.67, 22.878], [10.341, -0.076, 21.775], [3.724, 3.417, 23.257], [6.259, 10.192, 17.869], [8.843, 1.755, 19.265], [6.204, 5.173, 21.487], [6.534, 3.425, 23.303], [1.282, 6.919, 23.303], [4.878, 6.953, 19.56], [8.974, 3.423, 23.243], [0.767, 6.957, 18.034], [3.675, 5.168, 21.301], [8.366, 4.944, 15.964], [0.957, 1.673, 21.493], [6.535, 6.923, 23.301], [4.923, 10.328, 19.632], [1.083, 1.817, 13.817], [4.099, 4.816, 13.94], [7.08, 3.251, 15.85], [2.215, 3.649, 12.613], [7.169, 5.303, 17.538], [1.759, 3.59, 15.472], [2.755, 1.236, 15.231], [5.228, 1.073, 14.706], [0.431, 3.602, 17.503], [2.7, 6.677, 14.597], [7.795, 3.987, 12.676], [0.953, 10.445, 17.074], [9.606, 3.485, 15.387], [8.19, 1.665, 13.489], [6.694, 7.905, 13.972], [10.127, 5.684, 16.758], [0.64, 5.549, 14.303]]}, "run_times": ["melt and quench of 2 cells with the learned potential PET-MAD, 64 runs (161 atoms): 2,506 to 7,075 s each on 4 vCPUs (AMD EPYC, Intel Xeon).", "r²SCAN relaxation, 128 runs (161 atoms): 135 to 1,122 s each on 16 vCPUs (AMD EPYC, Intel Xeon).", "HSE06 single point, 4 runs (161 atoms): 545 to 1,214 s each on 16 vCPUs (AMD EPYC, Intel Xeon)."]}